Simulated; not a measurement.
{"formula": "ScPuBr4", "space_group": "P-1", "property": "one free layer's structure and bands, and the energy to peel it off the crystal", "method": {"name": "r²SCAN+rVV10, with HSE06 for the gap that is marked so", "program": "dft", "known_error": "Layers with moments or a Hubbard U are all but untested against measurement, and in our tests of r²SCAN+rVV10 on others its exfoliation energies lay within the wide scatter of measurements for three crystals and 35% under the one measurement for a fourth, the gaps of 11 monolayers were on average a fifth narrower than tunnelling spectra give on a substrate (which itself narrows them), and the ionisation energies of three dichalcogenides were within 0.15 eV of the usual values on a substrate, so that with the narrow gaps their affinities came out 0.4 to 0.6 eV too large, while wide-gap BN's ionisation energy was 1.5 eV too small. Those tests were all without HSE06."}, "notes": ["The gap is called direct or indirect in the zone of the layer's magnetic cell.", "Here k is in the reciprocal vectors of the layer's cell.", "The f electrons may fill other orbitals in each run in HSE06 or with spin–orbit coupling, which isn't checked, so those gaps are less sure.", "The layer's other figures leave out spin–orbit coupling.", "The free layer keeps the order of spins that it has within the crystal, and no other was tried.", "With f moments and little or no gap, the free layer can settle with other f orbitals filled than the crystal has, which isn't checked directly, and which probably made an exfoliation energy about 75% too large in one test.", "The shortest contact between the crystal's layers is Br–Br.", "The layer was relaxed with about 14 Å of vacuum between its images, keeping its symmetry, and wasn't tested for distortions or unstable vibrations. Its cell is converged to about 0.3% by its stress, with any steps made between relaxations in fixed cells.", "The space group and the ground state are the bulk crystal's, as are the sizes of the errors in the later notes, though their warnings about the method hold for the layer too.", "The remaining notes are on the crystal's structure and ground state.", "A partly filled 5f shell has several states in r²SCAN, and a calculation can end in one that is up to 0.1 eV per atom above the lowest, with another gap and another ranking of the magnetic orders. An order of the 5f electrons can distort a crystal far more here than it really does: in our tests it strained a cubic one by 3.5%.", "r²SCAN puts the filled 5f levels of plutonium too high and the empty ones too low, so the real gap may be much wider than r²SCAN's, as it was by 1.5 to 2 eV in our tests of three dioxides.", "The ground state's two gaps alone don't show whether spin–orbit coupling has inverted the bands.", "r²SCAN+rVV10 can choose the wrong magnetic order, or give one to a crystal that really has none."], "caution": "Some of these results are doubtful; see the notes after them.", "values": {"exfoliation_energy_meV_per_Å2": 12.5, "exfoliation_energy_meV_per_atom": 56, "exfoliation_energy_from_a_better_stacking_meV_per_Å2": 13.1, "layer_band_gap_eV": 0.19, "layer_gap_is_direct": null, "layer_least_direct_gap_eV": 0.27, "layer_least_direct_gap_at": "Γ", "layer_band_gap_hse06_eV": 0.82, "layer_band_gap_with_spin_orbit_eV": 0.16, "layer_ionisation_energy_eV": 3.91, "layer_electron_affinity_eV": 3.72, "layer_magnetic_order": "antiferromagnetic", "layer_thickness_between_outermost_nuclei_Å": 3.84, "layer_strain_when_freed_percent": {"least": -0.5, "greatest": 0.2}, "layer_spacing_in_the_crystal_Å": 6.59, "shortest_contact_between_layers_Å": 3.66}, "structure": {"free_layer": {"layer_group_in_its_standard_setting": "p-1", "cell": {"a": 8.005, "b": 13.568, "gamma": 91.41}, "columns": ["element", "x", "y", "height_Å", "moment_within_its_sphere_μB"], "atoms": [["Sc", 0.7429, 0.4711, -0.012, 0.61], ["Sc", 0.7429, 0.9711, -0.012, -0.61], ["Sc", 0.2571, 0.0289, 0.012, 0.61], ["Sc", 0.2571, 0.5289, 0.012, -0.61], ["Pu", 0.0, 0.25, 0.0, 5.28], ["Pu", 0.0, 0.75, 0.0, -5.28], ["Pu", 0.5, 0.25, 0.0, 5.33], ["Pu", 0.5, 0.75, 0.0, -5.33], ["Br", 0.2446, 0.1725, -1.921, -0.01], ["Br", 0.2446, 0.6725, -1.921, 0.01], ["Br", 0.48, 0.4306, -1.667, -0.01], ["Br", 0.48, 0.9306, -1.667, 0.01], ["Br", 0.7468, 0.1457, -1.635, -0.02], ["Br", 0.7468, 0.6457, -1.635, 0.02], ["Br", 0.0106, 0.4319, -1.612, -0.01], ["Br", 0.0106, 0.9319, -1.612, 0.01], ["Br", 0.9894, 0.0681, 1.612, -0.01], ["Br", 0.9894, 0.5681, 1.612, 0.01], ["Br", 0.2532, 0.3543, 1.635, -0.02], ["Br", 0.2532, 0.8543, 1.635, 0.02], ["Br", 0.52, 0.0694, 1.667, -0.01], ["Br", 0.52, 0.5694, 1.667, 0.01], ["Br", 0.7554, 0.3275, 1.921, -0.01], ["Br", 0.7554, 0.8275, 1.921, 0.01]], "relaxed_in": "r²SCAN+rVV10"}, "bulk_crystal": {"cell": {"a": 6.791, "b": 7.611, "c": 8.017, "alpha": 75.09, "beta": 88.18, "gamma": 64.02}, "sites": [["Sc", "2i", 0.4471, 0.9961, 0.2603], ["Pu", "1a", 0, 0, 0], ["Pu", "1b", 0, 0, 0.5], ["Br", "2i", 0.0201, 0.2851, 0.1779], ["Br", "2i", 0.0882, 0.2477, 0.688], ["Br", "2i", 0.4803, 0.7564, 0.0471], ["Br", "2i", 0.484, 0.7434, 0.5808]], "relaxed_in": "r²SCAN+rVV10", "starting_structure": "a calculated one from the Alexandria database"}}, "ground_state": {"method": "r²SCAN+rVV10", "program": "dft", "energy_above_hull_meV_per_atom": 52, "magnetic_order": "antiferromagnetic", "kind_of_order_is_decided_in_this_method": false}, "notes_on_the_results": {"notes": ["By an estimate from runs of rigid layers, the crystal would gain 0.7 meV/Å² by sliding its layers to another stacking.", "The layer's gap comes out indirect, with its valence top at k = (0.5, 0) and its conduction bottom at Γ, but by under 0.1 eV, too little for the method to settle.", "In HSE06, by the DFT code, at the same positions and without spin–orbit coupling, the layer's gap is 0.82 eV. The crystal's gap in HSE06 is 0.69 eV.", "In the DFT code's r²SCAN+rVV10, the layer's gap is 0.16 eV with spin–orbit coupling and 0.19 eV without. The gaps alone don't show whether it has inverted the bands. The run with the coupling was started with the spins along the layer's normal.", "The cell given is the layer's magnetic one, with 2 times the area of its chemical cell.", "The remaining notes are on the crystal's structure and ground state.", "The crystal's relaxation began in space group C2/m with 6 atoms in the primitive cell, and didn't keep that symmetry.", "The ground state's moments on plutonium are the spins alone, without the orbital moments that spin–orbit coupling brings. The real moments on plutonium, and their order, may be quite different, or they may vanish.", "Against the structure on which the magnetic orders were first compared, the lowest one's relaxation strains the crystal by up to 3.9% and shifts atoms by up to 0.38 Å."]}, "run_times": {"this_property": ["r²SCAN+rVV10 single point, with its SCF unconverged, 4 runs (24 atoms, 72 k-points, spin-polarised): 4.6 to 19 min each on 16 vCPUs, summing to 52 min.", "r²SCAN+rVV10 single point, 4 runs (24 atoms, 72 k-points, spin-polarised): 20 to 46 min each on 32 vCPUs (Intel Xeon), summing to 1.9 h.", "r²SCAN+rVV10 single point, 6 runs (24 atoms, spin-polarised): from 6.9 min (72 k-points) to 18 min (12 k-points, cell with vacuum) on 16 vCPUs (Intel Xeon), summing to 66 min.", "r²SCAN+rVV10 relaxation in a fixed cell, with its SCF unconverged, 2 runs (24 atoms, 12 k-points, spin-polarised, cell with vacuum): 12 to 17 min each on 16 vCPUs (Intel Xeon).", "r²SCAN+rVV10 relaxation in a fixed cell, 2 runs (24 atoms, 12 k-points, spin-polarised, cell with vacuum, 4 steps): 25 to 36 min each on 32 vCPUs (Intel Xeon).", "r²SCAN+rVV10 relaxation in a fixed cell, 3 runs (24 atoms, 12 k-points, spin-polarised, cell with vacuum): from 8.5 min (5 steps) to 14 min (4 steps) on 16 vCPUs, summing to 36 min.", "r²SCAN+rVV10 single point with band energies, 5 runs (24 atoms, spin-polarised, cell with vacuum): from 6.1 min (8 k-points, bands at 14 k-points) to 39 min (12 k-points, bands at 51 k-points) on 16 vCPUs (Intel Xeon), summing to 92 min.", "HSE06 single point with band energies, 6 runs (24 atoms, spin-polarised): from 22 min (12 k-points, bands at 1 k-point) to 2.9 h (4 k-points, bands at 10 k-points, cell with vacuum) on 32 vCPUs (Intel Xeon), summing to 9.2 h.", "PBEsol+U single point, 4 runs (24 atoms, spin-polarised): from 38 s (4 k-points) to 14 min (2 k-points, cell with vacuum) on 4 vCPUs (Intel Xeon), summing to 26 min.", "PBEsol+U search for the lowest filling of the orbitals, 2 runs (24 atoms, spin-polarised, light settings): 96 s (4 k-points) and 4.5 min (2 k-points, cell with vacuum) on 4 vCPUs (Intel Xeon).", "r²SCAN+rVV10+SOC single point with band energies, with its SCF unconverged, 2 runs (24 atoms, 8 k-points, cell with vacuum): 65 min (bands at 14 k-points) and 79 min (with a search for the band edges over many further k-points) on 16 vCPUs (Intel Xeon).", "r²SCAN+rVV10+SOC single point with band energies, 2 runs (24 atoms, 8 k-points, cell with vacuum): 60 min (with a search for the band edges over many further k-points) and 62 min (bands at 14 k-points) on 32 vCPUs (Intel Xeon).", "Together these used 566 vCPU-hours."]}}